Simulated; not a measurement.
{"formula": "Cu2CdGeSe4", "space_group": "I-42m", "property": "doping limits", "method": {"name": "r²SCAN supercells of the charged native defects, at one k-point, corrected for their size, and set against HSE06's band edges", "program": "VASP 6.6.1, with our DFT code for the band edges and the permittivity, and pydefect 0.10.1 for the correction", "known_error": "Where two crystals' limits differed by 0.75 eV or more, the one with the lower value had reached the higher measured carrier density in 26 of 26 p-type pairs, mostly against three oxides, and 36 of 47 n-type ones, and in wide gaps the limits can be too hopeful by 0.7 eV or more."}, "notes": ["The limits are from vacancies of Cu, Cd, Ge and Se; interstitial Cu, Cd, Ge and Se; the antisites Se on Cu, Se on Cd, Se on Ge, Cu on Se, Cd on Se, Cd on Cu, Ge on Cu, Ge on Cd, Cu on Cd, Cu on Ge, Cd on Ge and Ge on Se. Net charges are in brackets, with any spin. With its electrons paired, each is taken at its usual charges, or, if it has none, at growing charges of both signs, up to one that is too great for it, and beyond 4 only as far as its ions' full charges lead. Unpaired electrons are tried where one of those states has a level for them. A listed state needn't be the defect's stable one anywhere in the gap, and at a high charge may include carriers that the host traps beside it. The supercell has 48 atoms, and its images lie 10.7 Å apart. There, at one mean-value k-point, away from Γ, VASP relaxed 70 defect structures with PBEsol, and then, with r²SCAN, each defect's best at each charge that it held. A relaxation stops, often at its first step in the second functional, once it is predicted to gain under 4 meV more in the first or 8 meV in the second, and that gain is counted. One that runs out of steps may have up to 50 meV left. The size correction (after Kumagai and Oba) uses a static permittivity of 13.2 to 13.5 by axis, from our DFT code's perturbation theory with r²SCAN. That functional gives this crystal a direct gap of only 0.16 eV, so the permittivity is a rough one, from a coarse k-mesh that avoids the points of high symmetry.", "A limit is the Fermi level at which the first of these native defects costs nothing, and says nothing of whether a dopant dissolves or is shallow.", "The remaining notes are on the crystal's structure and ground state.", "r²SCAN puts Cu's and Ag's filled d levels too high, so such a compound's gap is typically 0.6 to 1.1 eV too narrow, and can close."], "structure": {"cell": {"a": 5.773, "c": 11.081}, "sites": [["Cu", "4d", 0, 0.5, 0.25], ["Cd", "2a", 0, 0, 0], ["Ge", "2b", 0, 0, 0.5], ["Se", "8i", 0.2307, 0.2307, 0.3648]], "relaxed_in": "r²SCAN", "starting_structure": "a calculated one from the Materials Project"}, "values": {"host_band_gap_eV": 0.85, "p_type_limit_above_valence_band_eV": 0.11, "n_type_limit_below_conduction_band_eV": 0.15, "growth_for_these_limits": "the only one that competing phases leave"}, "ground_state": {"method": "r²SCAN", "program": "our DFT code", "energy_above_hull_meV_per_atom": 3, "magnetic_order": "none"}, "notes_on_the_results": {"notes": ["Aligned by the mean electrostatic potential, HSE06's valence-band top lies 0.52 eV below r²SCAN's, and its conduction-band bottom 0.16 eV above r²SCAN's, whose gap is 0.16 eV with the supercell's settings. The chemical potentials are bounded by the crystal's competing phases, calculated in our DFT code with r²SCAN at 0 K. Any lower form of its own formula is ignored. These energies put the crystal 3 meV per atom above its competing phases of other formulas, which is within the functional's error, so it is taken as level with them, which narrows the chemical potentials' range or fixes them.", "p-type limit: 0.11 eV, counted from the valence-band top into the gap. With the Fermi level there, Cd on Cu (+) costs nothing. By HSE06's edges that is too near the edge to tell whether p-type doping is hindered. This is with chemical potentials, counted from the elements at 0 K, of −0.20 eV for Cu, −1.05 eV for Cd, 0.00 eV for Ge and −0.48 eV for Se, in equilibrium with elemental Ge, solid CdSe from the Materials Project, solid GeSe₂ from the Materials Project and solid Cu₅Ge₂Se₇ (structure by analogy). The limit depends on how stable solid Cu₅Ge₂Se₇ really is, for which only a predicted structure was used.", "In that growth, with the Fermi level at the valence-band top, the formation energies, in the order in which the donors would pin it, are −0.11 eV for Cd on Cu (+), 0.13 eV for Ge on Cd (2+), 0.64 eV for Ge on Cu (3+), 0.66 eV for Ge on Cu (2+, spin 1/2), 0.35 eV for Ge on Cd (+, spin 1/2), 0.70 eV for interstitial Cu (+), 1.62 eV for interstitial Ge (2+), 1.62 eV for interstitial Cd (2+), 0.88 eV for Ge on Cu (+), 2.86 eV for Cd on Se (2+), 2.13 eV for Se on Cu (+), 2.39 eV for interstitial Cd (+, spin 1/2), 2.64 eV for Cd on Se (+, spin 1/2) and 2.93 eV for Cu on Se (+). Where a defect costs more at a greater charge, by these energies it never takes that charge with the Fermi level in the gap. Cd on Cu (+) has 4 Se at 2.62 Å, where Cu had 4 Se at 2.41 Å.", "n-type limit: 0.15 eV, counted from the conduction-band bottom into the gap. With the Fermi level there, the Cu vacancy (−) costs nothing. By HSE06's edges that is too near the edge to tell whether n-type doping is hindered. This is in the same growth. The limit depends on how stable solid Cu₅Ge₂Se₇ really is, for which only a predicted structure was used.", "In that growth, with the Fermi level at the conduction-band bottom, the formation energies, in the order in which the acceptors would pin it, are −0.15 eV for the Cu vacancy (−), −0.10 eV for Cu on Cd (−), 0.27 eV for the Cd vacancy (2−), 1.08 eV for Cd on Ge (2−), 1.18 eV for Cu on Ge (2−, spin 1/2), 1.85 eV for Cu on Ge (3−), 3.62 eV for the Ge vacancy (4−), 2.81 eV for the Ge vacancy (3−, spin 1/2), 4.88 eV for Cu on Se (4−, spin 1/2), 3.70 eV for Cu on Se (3−), 2.58 eV for Ge on Se (2−), 5.33 eV for Cd on Se (4−), 2.94 eV for the Se vacancy (2−), 1.50 eV for Cd on Ge (−, spin 1/2), 1.70 eV for Ge on Se (−, spin 1/2), 3.54 eV for Cd on Se (2−), 3.70 eV for Cu on Se (2−, spin 1/2), 3.82 eV for interstitial Se (2−), 2.72 eV for Cu on Se (−), 3.27 eV for interstitial Se (−, spin 1/2) and 3.32 eV for Cd on Se (−, spin 1/2). Where a defect costs more at a greater charge, by these energies it never takes that charge with the Fermi level in the gap. Around the Cu vacancy (−), its 4 nearest Se (at first 2.41 Å away) move about 0.1 Å inwards.", "The Se vacancy (2+), the Se vacancy (+), interstitial Ge (4+), interstitial Ge (3+), Se on Cu (3+), Se on Cu (2+), Se on Cd (4+), Se on Cd (2+), Se on Cd (3+), Se on Cd (+), Se on Ge (2+), Se on Ge (+), Cu on Se (3+), Cu on Se (2+), Cd on Se (4+) and Cd on Se (3+) are left out, since each doesn't hold that charge here, and takes electrons from the valence band or from distant atoms. The Se vacancy (−) and Cd on Se (3−) are left out, since each doesn't hold that charge here, and gives electrons to the conduction band or to distant atoms. Whether a defect holds a charge was tested only in PBEsol or r²SCAN, so a state that is left out might be held with the Fermi level between r²SCAN's band edge and HSE06's. Both limits lie beyond r²SCAN's own band edges, so such a state could pin the Fermi level sooner. A hole or an electron in a wide orbital that is made of a band's own states is taken to move with that band's edge from r²SCAN to HSE06. The formation energies above include that change, which is 1.05 eV for Cu on Se (+), 1.05 eV for Cd on Se (2+), 0.52 eV for Cd on Se (+, spin 1/2), 0.32 eV for the Se vacancy (2−), 0.52 eV for Cu on Se (2−, spin 1/2), 0.16 eV for Cu on Se (4−, spin 1/2), 0.16 eV for Cd on Se (−, spin 1/2), 0.52 eV for Cd on Ge (−, spin 1/2) and 0.32 eV for Ge on Se (2−).", "The remaining notes are on the crystal's structure and ground state.", "An estimate puts this formula's other structure higher. It rests on a stored DFT result in our DFT code's r²SCAN+rVV10, shifted by a fit to the scale of our DFT code's r²SCAN. Only the shift depends on a structure that a learned potential relaxed."]}, "run_times": {"this_property": ["Our DFT code, r²SCAN single point (8 atoms, 75 k-points): 8 s on 4 vCPUs (AMD EPYC).", "Our DFT code, HSE06 single point with band energies, 2 runs (8 atoms, 75 k-points): 41 s (bands at 1 k-point) and 57 s (bands at 3 k-points) on 16 vCPUs (AMD EPYC).", "Our DFT code, HSE06 single point (8 atoms, 75 k-points): 34 s on 16 vCPUs (AMD EPYC).", "Our DFT code, r²SCAN single point with band energies (8 atoms, 5×5×5 k-mesh, bands at 4 k-points): 15 s on 4 vCPUs (AMD EPYC).", "Our DFT code, r²SCAN DFPT permittivity and Born charges with their ground state (8 atoms, 75 k-points): 18 min on 4 vCPUs (AMD EPYC).", "Our DFT code, r²SCAN DFPT Γ-point phonons with their ground state (8 atoms, 75 k-points): 13 min on 16 vCPUs (AMD EPYC).", "pydefect, finite-size charge corrections, 108 runs: 2 to 4 s each on 4 vCPUs, summing to 4.0 min.", "Its runs, timed or not, include those on the perfect crystal, and any on an element, but not those behind its hull of competing phases."]}}